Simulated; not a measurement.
{"series": "Ions by the loss of X from ZrFX2, in the gas", "what_changes": "the ligand X", "about": "These values are gathered from the members' own records, and the series may have further members that aren't given here. A pair of members is compared in the methods that have both. The methods disagree on it if two put it in opposite orders, each by more than any stated margin, and it's otherwise too close to tell if one is within that margin. Signs are counted likewise. A percentage is null where the mean size is within the margin. Agreement between methods doesn't show that they're right.", "quantities": [{"quantity": "the threshold at 0 K of dissociative attachment, with the electron on what is lost, in eV", "methods_and_checks": ["A threshold is the least energy that an electron has to bring for the parts at rest, with no barrier or resonance calculated, and a negative one means that the step gives out energy. Single points in PySCF, in a triple-zeta basis with diffuse functions (quadruple zeta for CCSD(T)), on ωB97X-D3(BJ) structures, with a shared spin–orbit shift and, unless the value is vertical, zero-point energy. A member may never have been made. Each ion has the lowest form that any start reached. Other isomers weren't searched for, and may lie lower. Thresholds of attachment aren't checked against measurements."], "members": [{"member": "e⁻ + ZrH2F → ZrHF + H⁻ (X = H)", "ωB97M-V": 2.42, "PBE0-D3(BJ)": 2.43, "r²SCAN-D4": 2.37, "B2GP-PLYP-D3(BJ)": 2.61, "CCSD(T)": 2.48}, {"member": "e⁻ + ZrFCl2 → ZrFCl + Cl⁻ (X = Cl)", "ωB97M-V": 1.77, "PBE0-D3(BJ)": 1.77, "r²SCAN-D4": 1.78, "B2GP-PLYP-D3(BJ)": 1.86, "CCSD(T)": 1.84}, {"member": "e⁻ + ZrF(NMe2)2 → ZrF(NMe2) + NMe2⁻ (X = NMe2, dimethylamido)", "note": "The methods disagree on the spin of ZrF(NMe2): the singlet is lower in ωB97M-V, by up to 0.04 eV. The relaxed ZrF(NMe2) is taken as the triplet in every method.", "ωB97M-V": 3.6, "PBE0-D3(BJ)": 3.54, "r²SCAN-D4": 3.45, "B2GP-PLYP-D3(BJ)": 3.71}, {"member": "e⁻ + ZrF(OH)2 → ZrF(OH) + OH⁻ (X = OH, hydroxo)", "note": "The singlet of ZrF(OH) lies too close to its triplet to be sure of its spin.", "ωB97M-V": 4.05, "PBE0-D3(BJ)": 4.0, "r²SCAN-D4": 3.99, "B2GP-PLYP-D3(BJ)": 4.03, "CCSD(T)": 4.03}], "agreement": {"margin": 0.05, "all methods": {"on_each_member's_sign": {"agree": 4, "disagree": 0}, "on_each_pair's_order": {"agree": 6, "disagree": 0}}, "PBE0-D3(BJ) against ωB97M-V": {"on_each_member's_sign": {"agree": 4, "disagree": 0}, "on_each_pair's_order": {"agree": 6, "disagree": 0}, "mean_difference": -0.025, "mean_absolute_difference_as_percent_of_the_mean_size": 1.0, "mean_absolute_difference_in_changes_between_members_as_percent_of_their_mean_size": 3.2}, "r²SCAN-D4 against ωB97M-V": {"on_each_member's_sign": {"agree": 4, "disagree": 0}, "on_each_pair's_order": {"agree": 6, "disagree": 0}, "mean_difference": -0.0625, "mean_absolute_difference_as_percent_of_the_mean_size": 2.3, "mean_absolute_difference_in_changes_between_members_as_percent_of_their_mean_size": 6.1}, "B2GP-PLYP-D3(BJ) against ωB97M-V": {"on_each_member's_sign": {"agree": 4, "disagree": 0}, "on_each_pair's_order": {"agree": 6, "disagree": 0}, "mean_difference": 0.0925, "mean_absolute_difference_as_percent_of_the_mean_size": 3.5, "mean_absolute_difference_in_changes_between_members_as_percent_of_their_mean_size": 8.1}, "CCSD(T) against ωB97M-V": {"on_each_member's_sign": {"agree": 3, "disagree": 0}, "on_each_pair's_order": {"agree": 3, "disagree": 0}, "mean_difference": 0.0367, "mean_absolute_difference_as_percent_of_the_mean_size": 1.8, "mean_absolute_difference_in_changes_between_members_as_percent_of_their_mean_size": 3.9}}}, {"quantity": "the threshold at 0 K of dissociative ionisation, in eV", "methods_and_checks": ["A threshold is the least energy that an electron has to bring for the parts at rest, with no barrier or resonance calculated, and a negative one means that the step gives out energy. Single points in PySCF, in a triple-zeta basis with diffuse functions (quadruple zeta for CCSD(T)), on ωB97X-D3(BJ) structures, with a shared spin–orbit shift and, unless the value is vertical, zero-point energy. A member may never have been made. Each ion has the lowest form that any start reached. Other isomers weren't searched for, and may lie lower. The check that follows covers only the members that are marked as within it. On 16 measured thresholds of dissociative ionisation (of halomethanes, three hydrides and three carbonyls), ωB97M-V is off by a mean of 0.25 eV (2.1%), which passes the limit of 3% that was set beforehand, as do its trends."], "members": [{"member": "e⁻ + ZrH2F → ZrHF⁺ + H + 2 e⁻ (X = H)", "ωB97M-V": 10.12, "PBE0-D3(BJ)": 10.09, "r²SCAN-D4": 10.18, "B2GP-PLYP-D3(BJ)": 10.14, "CCSD(T)": 10.24}, {"member": "e⁻ + ZrFCl2 → ZrFCl⁺ + Cl + 2 e⁻ (X = Cl)", "ωB97M-V": 12.5, "PBE0-D3(BJ)": 12.51, "r²SCAN-D4": 12.56, "B2GP-PLYP-D3(BJ)": 12.58, "CCSD(T)": 12.59}, {"member": "e⁻ + ZrF(NMe2)2 → ZrF(NMe2)⁺ + NMe2 + 2 e⁻ (X = NMe2, dimethylamido)", "ωB97M-V": 10.07, "PBE0-D3(BJ)": 10.02, "r²SCAN-D4": 9.91, "B2GP-PLYP-D3(BJ)": 10.18}, {"member": "e⁻ + ZrF(OH)2 → ZrF(OH)⁺ + OH + 2 e⁻ (X = OH, hydroxo)", "ωB97M-V": 12.33, "PBE0-D3(BJ)": 12.24, "r²SCAN-D4": 12.25, "B2GP-PLYP-D3(BJ)": 12.43, "CCSD(T)": 12.49}], "agreement": {"margin": 0.05, "all methods": {"on_each_member's_sign": {"agree": 4, "disagree": 0}, "on_each_pair's_order": {"agree": 5, "disagree": 0, "too_close_to_tell": 1}}, "PBE0-D3(BJ) against ωB97M-V": {"on_each_member's_sign": {"agree": 4, "disagree": 0}, "on_each_pair's_order": {"agree": 5, "disagree": 0, "too_close_to_tell": 1}, "mean_difference": -0.04, "mean_absolute_difference_as_percent_of_the_mean_size": 0.4, "mean_absolute_difference_in_changes_between_members_as_percent_of_their_mean_size": 3.4}, "r²SCAN-D4 against ωB97M-V": {"on_each_member's_sign": {"agree": 4, "disagree": 0}, "on_each_pair's_order": {"agree": 5, "disagree": 0, "too_close_to_tell": 1}, "mean_difference": -0.03, "mean_absolute_difference_as_percent_of_the_mean_size": 0.8, "mean_absolute_difference_in_changes_between_members_as_percent_of_their_mean_size": 8.4}, "B2GP-PLYP-D3(BJ) against ωB97M-V": {"on_each_member's_sign": {"agree": 4, "disagree": 0}, "on_each_pair's_order": {"agree": 5, "disagree": 0, "too_close_to_tell": 1}, "mean_difference": 0.0775, "mean_absolute_difference_as_percent_of_the_mean_size": 0.7, "mean_absolute_difference_in_changes_between_members_as_percent_of_their_mean_size": 3.1}, "CCSD(T) against ωB97M-V": {"on_each_member's_sign": {"agree": 3, "disagree": 0}, "on_each_pair's_order": {"agree": 3, "disagree": 0}, "mean_difference": 0.123, "mean_absolute_difference_as_percent_of_the_mean_size": 1.1, "mean_absolute_difference_in_changes_between_members_as_percent_of_their_mean_size": 2.9}}}, {"quantity": "the threshold at 0 K of dissociative attachment, with the electron on what remains, in eV", "methods_and_checks": ["A threshold is the least energy that an electron has to bring for the parts at rest, with no barrier or resonance calculated, and a negative one means that the step gives out energy. Single points in PySCF, in a triple-zeta basis with diffuse functions (quadruple zeta for CCSD(T)), on ωB97X-D3(BJ) structures, with a shared spin–orbit shift and, unless the value is vertical, zero-point energy. A member may never have been made. Each ion has the lowest form that any start reached. Other isomers weren't searched for, and may lie lower. Thresholds of attachment aren't checked against measurements."], "members": [{"member": "e⁻ + ZrH2F → ZrHF⁻ + H (X = H)", "note": "In the reference determinant of CCSD(T), ZrHF⁻ is a mixture of spins (⟨S²⟩ is 0.93, against 0.75 for a pure doublet), which makes CCSD(T) and B2GP-PLYP-D3(BJ) less sure.", "ωB97M-V": 2.35, "PBE0-D3(BJ)": 2.26, "r²SCAN-D4": 2.3, "B2GP-PLYP-D3(BJ)": 2.37, "CCSD(T)": 2.22}, {"member": "e⁻ + ZrFCl2 → ZrFCl⁻ + Cl (X = Cl)", "note": "The methods disagree on the spin of ZrFCl⁻: the quartet is lower in r²SCAN-D4, by up to 0.04 eV. The relaxed ZrFCl⁻ is taken as the doublet in every method.", "ωB97M-V": 4.01, "PBE0-D3(BJ)": 4.19, "r²SCAN-D4": 4.39, "B2GP-PLYP-D3(BJ)": 4.07, "CCSD(T)": 3.94}, {"member": "e⁻ + ZrF(NMe2)2 → ZrF(NMe2)⁻ + NMe2 (X = NMe2, dimethylamido)", "ωB97M-V": 3.3, "PBE0-D3(BJ)": 3.35, "r²SCAN-D4": 3.3, "B2GP-PLYP-D3(BJ)": 3.48}, {"member": "e⁻ + ZrF(OH)2 → ZrF(OH)⁻ + OH (X = OH, hydroxo)", "ωB97M-V": 4.88, "PBE0-D3(BJ)": 4.9, "r²SCAN-D4": 4.95, "B2GP-PLYP-D3(BJ)": 4.94, "CCSD(T)": 4.85}], "agreement": {"margin": 0.05, "all methods": {"on_each_member's_sign": {"agree": 4, "disagree": 0}, "on_each_pair's_order": {"agree": 6, "disagree": 0}}, "PBE0-D3(BJ) against ωB97M-V": {"on_each_member's_sign": {"agree": 4, "disagree": 0}, "on_each_pair's_order": {"agree": 6, "disagree": 0}, "mean_difference": 0.04, "mean_absolute_difference_as_percent_of_the_mean_size": 2.3, "mean_absolute_difference_in_changes_between_members_as_percent_of_their_mean_size": 10.1}, "r²SCAN-D4 against ωB97M-V": {"on_each_member's_sign": {"agree": 4, "disagree": 0}, "on_each_pair's_order": {"agree": 6, "disagree": 0}, "mean_difference": 0.1, "mean_absolute_difference_as_percent_of_the_mean_size": 3.4, "mean_absolute_difference_in_changes_between_members_as_percent_of_their_mean_size": 16.4}, "B2GP-PLYP-D3(BJ) against ωB97M-V": {"on_each_member's_sign": {"agree": 4, "disagree": 0}, "on_each_pair's_order": {"agree": 6, "disagree": 0}, "mean_difference": 0.08, "mean_absolute_difference_as_percent_of_the_mean_size": 2.2, "mean_absolute_difference_in_changes_between_members_as_percent_of_their_mean_size": 5.8}, "CCSD(T) against ωB97M-V": {"on_each_member's_sign": {"agree": 3, "disagree": 0}, "on_each_pair's_order": {"agree": 3, "disagree": 0}, "mean_difference": -0.0767, "mean_absolute_difference_as_percent_of_the_mean_size": 2.0, "mean_absolute_difference_in_changes_between_members_as_percent_of_their_mean_size": 4.0}}}]}